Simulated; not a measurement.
{"kind": "a ferroelectric domain wall's energy and its barrier to moving", "material": "LiTaO₃", "phase": "the lithium niobate structure (R3c, on hexagonal axes), whose non-polar parent is R-3c", "condition": "a bulk crystal strained across its polar axis, by +1% in both directions, with c relaxed, as in a film", "wall": "180° wall on (11-20), the Y wall", "method": "Plane-wave PAW DFT at 0 K, with no applied field and no zero-point energy, in our DFT code, whose builds are named with the runs below. The main method is r²SCAN+rVV10, on whose forces the structures were relaxed. The periodic cell has 110 sites and two walls, and is 28 Å long. Its first two vectors are the single domain's, and its third was free, under that domain's own stress, so that the energies are enthalpies. The two domains were joined at a plane and relaxed, from 2 starts. The learned potential PET-MAD then relaxed 15 shaken or shifted copies of one wall, and DFT tried 1 of the other forms that it found. The step is a climbing elastic band of 15 images, on which one wall moves by 2.58 Å to its next like place, everywhere at once. PET-MAD relaxed 2 starting paths, and DFT 1 of them, with steps that the potential proposed. Since the path can have several humps, each method's barrier is its highest single point among the images that lie over 60% of the way up its band, or up the main method's, less any that ties with the top. LDA and HSE06 may have a lower path of their own, or a higher point between two images. All that was done again in r²SCAN and PBEsol, each from its own relaxed crystal. The values in LDA and HSE06 are single points on the main method's structures, stretched to each one's own lattice, which tend to agree better than separate relaxations would. Our DFT code's energies are on a 4×4×1 k-mesh through Γ, where the relaxations and the images of the band had a coarser, shifted 2×4×1, on which a barrier and its field can be a tenth higher, at a cutoff of 540 eV (510 in HSE06). Its search for lower electronic states was on for each of those points, which were closed shells, without spin. A real wall moves far more easily, by small nuclei and with the help of heat.", "numerical_checks": "In a few early wurtzites and PbTiO₃, VASP's wall energies and barriers on the same structures lay within 3% of these. In 19 walls a search three times as wide changed no energy by over 0.1%, and lowered no barrier by over 3.4 mJ/m² (7%). In short cells of 17 wurtzites and PbTiO₃ the RPA's wall energies lay 3 to 14% over r²SCAN's, and its barriers within 9%. In AgI, CuI and CuBr its energies were 25 to 290% higher, and its barriers up to 41%. In nine fluorites its energies lay within 3%, but for the Pbca wall's, which were about 10 mJ/m² (35 to 71%) lower, and its barriers were up to 54% higher. In longer cells GaN's values moved by under 1%, and the energy and barrier of PbTiO₃'s 90° wall by 1.5 and 11%.", "series": ["The 180° wall on (11-20), the Y wall, in bulk LiTaO₃ that is strained across its polar axis, changing the biaxial strain"], "lab_check": "No measured barrier or binding energy was found, nor any directly measured wall energy, so those are unchecked. The main method met all three marks on walls' structure, which were set beforehand. Across LiNbO₃'s Y wall Nb's shift changes by 55.5 pm, against an imaged 55 (1% more), and goes from −90% to +90% in 4.8 Å, against 2.6 to 5.2 (arXiv:1807.06525). The Y wall is 11% lower than the X wall, and is the one that real domains favour (as quoted in arXiv:1611.02059).", "wall_energy_mJ_per_m2": {"r²SCAN+rVV10": 78.4, "r²SCAN": 77.5, "PBEsol": 63.9, "LDA": 59.0, "HSE06": 71.1}, "barrier_to_one_step_mJ_per_m2": {"r²SCAN+rVV10": 21.3, "r²SCAN": 19.8, "PBEsol": 17.7, "LDA": 20.6, "HSE06": 17.1}, "frame": "The wall lies in the xy plane, with the domain A above it and B below, and a step moves it upwards, so that B grows. From the non-polar parent, A's cations are shifted against its anions towards +x, and B's towards −x, and at a 90° wall both towards +z as well. A row is a line of atoms along x.", "in_r²SCAN+rVV10": {"single_domain": {"lattice_Å": {"a": 5.168, "c": 13.683}, "tensile_stress_GPa": {"a": 2.4, "c": 0.0}, "change_of_polarisation_as_the_wall_passes_by_Berry_phases_µC_per_cm2": 116.9}, "expansion_across_the_wall_pm": 0, "offset_of_A's_Ta_lattice_from_B's_along_x_and_y_pm": [18, 2], "width_2ξ_of_a_tanh_profile_Å": 2.9, "largest_polar_shift_along_y_in_the_wall_Å": 0.01, "rows_across_the_wall": {"columns": "element, height above the wall (Å), shift along x (Å) from the middle of its 6 oxygens, or for Li of the triangle that it passes through", "rows": ["Ta -6.4 -0.189", "Li -6.4 -0.633", "Ta -3.9 -0.178", "Li -3.9 -0.615", "Ta -1.3 -0.116", "Li -1.3 -0.532", "Ta 1.3 0.116", "Li 1.3 0.532", "Ta 3.9 0.180", "Li 3.9 0.616", "Ta 6.5 0.192", "Li 6.5 0.632"]}, "bonds_and_charges": {"about": "An ion's neighbours are the counter-ions within 1.27 times the mean of its three shortest bonds.", "in_a_domain": {"Li": {"ions_by_number_of_neighbours": {"6": 2}, "shortest_mean_longest_bond_Å": [2.045, 2.165, 2.289], "least_and_most_Bader_charge": [0.91, 0.91]}, "Ta": {"ions_by_number_of_neighbours": {"6": 2}, "shortest_mean_longest_bond_Å": [1.912, 1.992, 2.072], "least_and_most_Bader_charge": [3.04, 3.04]}, "O": {"least_and_most_Bader_charge": [-1.32, -1.32]}}, "within_2.9_Å_of_the_wall": {"O": {"least_and_most_Bader_charge": [-1.36, -1.29]}, "Li": {"ions_by_number_of_neighbours": {"6": 4}, "shortest_mean_longest_bond_Å": [2.011, 2.183, 2.445], "least_and_most_Bader_charge": [0.91, 0.91]}, "Ta": {"ions_by_number_of_neighbours": {"6": 4}, "shortest_mean_longest_bond_Å": [1.933, 1.986, 2.049], "least_and_most_Bader_charge": [3.06, 3.06]}}, "the_same_at_the_top_of_the_step": {"O": {"least_and_most_Bader_charge": [-1.35, -1.29]}, "Li": {"ions_by_number_of_neighbours": {"3": 1, "6": 3}, "shortest_mean_longest_bond_Å": [1.966, 2.154, 2.477], "least_and_most_Bader_charge": [0.91, 0.91]}, "Ta": {"ions_by_number_of_neighbours": {"6": 4}, "shortest_mean_longest_bond_Å": [1.919, 1.986, 2.063], "least_and_most_Bader_charge": [3.05, 3.07]}}}, "step": {"wall's_area_in_the_cell_Å2": 40.8, "images'_energies_meV": [0, 6, 21, 36, 49, 57, 60, 59, 58, 59, 59, 56, 47, 35, 19, 6, 0], "share_of_the_step's_dipole_by_formal_charges": [0.0, 0.05, 0.11, 0.17, 0.23, 0.29, 0.35, 0.43, 0.51, 0.63, 0.67, 0.72, 0.78, 0.83, 0.89, 0.94, 1.0], "furthest_move": "Li, by 1.01 Å"}}, "in_r²SCAN": {"lattice_Å": {"a": 5.189, "c": 13.722}, "tensile_stress_GPa": {"a": 2.3, "c": 0.0}, "change_of_polarisation_as_the_wall_passes_by_Berry_phases_µC_per_cm2": 117.7, "width_2ξ_Å": 2.9}, "in_PBEsol": {"lattice_Å": {"a": 5.19, "c": 13.691}, "tensile_stress_GPa": {"a": 2.2, "c": 0.0}, "change_of_polarisation_as_the_wall_passes_by_Berry_phases_µC_per_cm2": 113.1, "width_2ξ_Å": 2.9}, "band_edges": {"about": "On the k-mesh, with the potentials lined up in the middles of the domains.", "r²SCAN+rVV10": {"gap_of_a_single_domain_eV": 4.378, "gap_of_the_cell_with_walls_eV": 4.057, "shifts_of_its_valence_and_conduction_edges_eV": [0.05, -0.27]}, "HSE06": {"gap_of_a_single_domain_eV": 5.411, "gap_of_the_cell_with_walls_eV": 5.076, "shifts_of_its_valence_and_conduction_edges_eV": [0.06, -0.28]}}, "structure_in_r²SCAN+rVV10": {"about": "The atoms within 5.5 Å of the plane where the domains were joined, in Å.", "cell": [[13.683, 0.0, 0.0], [-4.561, 2.984, 0.0], [4.561, 1.492, 28.429]], "atoms": ["O -1.242 1.247 -5.458", "O 1.043 -0.251 -4.902", "O 5.600 0.137 -4.805", "O 10.158 -0.126 -4.519", "Li 7.269 1.425 -3.874", "Li 0.413 1.402 -3.877", "Ta 4.278 1.401 -3.877", "Ta -2.567 1.403 -3.882", "O 3.313 -0.120 -3.241", "O 12.436 0.150 -2.950", "O 3.313 2.729 -2.855", "O 5.587 1.253 -2.296", "O 10.136 1.645 -2.248", "O 1.023 1.379 -1.934", "Li 2.704 -0.045 -1.316", "Li 9.565 -0.045 -1.317", "Ta -0.261 -0.057 -1.285", "Ta 6.585 -0.068 -1.297", "O 7.867 1.381 -0.670", "O 3.214 1.622 -0.299", "O -1.353 1.242 -0.332", "O -3.612 2.715 0.300", "O 5.516 0.112 0.332", "O 5.418 2.957 0.670", "Li 8.279 1.398 1.317", "Li 1.461 1.399 1.316", "Ta 4.424 1.411 1.285", "Ta 11.261 1.422 1.296", "O -1.422 2.958 1.934", "O 12.259 0.102 2.297", "O 3.147 2.693 2.247", "O 5.409 1.204 2.950", "O 9.974 1.607 2.858", "O 0.850 1.473 3.241", "Li -0.808 2.938 3.878", "Li 6.016 2.909 3.875", "Ta 9.009 2.934 3.877", "Ta 2.169 2.934 3.882", "O 7.686 1.481 4.519", "O 3.118 1.604 4.899", "O 12.249 1.217 4.809", "O 0.841 3.091 5.455"]}, "run_times": ["r²SCAN+rVV10 relaxation of the unit cell in our DFT code, with starts or steps proposed by the learned potential PET-MAD, and its Berry phases, 2 runs (10 atoms): 64 to 100 s each on 8 vCPUs (AMD EPYC).", "r²SCAN+rVV10 relaxations and elastic bands of a clean wall in our DFT code, with starts or steps proposed by the learned potential PET-MAD (110 atoms): 937 s on 16 vCPUs (AMD EPYC).", "r²SCAN+rVV10 elastic band in our DFT code, repeated with more images, with starts or steps proposed by the learned potential PET-MAD (110 atoms): 3,634 s on 16 vCPUs (Intel Xeon).", "r²SCAN+rVV10 single points in our DFT code, with a search for lower electronic states (110 atoms): 2,055 s on 16 vCPUs (AMD EPYC).", "LDA relaxation of the unit cell in our DFT code, with starts or steps proposed by the learned potential PET-MAD, and its Berry phases, 2 runs (10 atoms): 52 s each on 8 vCPUs (AMD EPYC).", "LDA single points in our DFT code, with a search for lower electronic states (110 atoms): 1,491 s on 16 vCPUs (Intel Xeon).", "HSE06 relaxation of the unit cell in our DFT code, with starts or steps proposed by the learned potential PET-MAD, 2 runs (10 atoms): 82 to 95 s each on 8 vCPUs (AMD EPYC).", "HSE06 single points in our DFT code, with a search for lower electronic states (110 atoms): 299 s on one H100.", "r²SCAN relaxation of the unit cell in our DFT code, with starts or steps proposed by the learned potential PET-MAD, and its Berry phases, 2 runs (10 atoms): 80 to 99 s each on 8 vCPUs (AMD EPYC).", "r²SCAN relaxations and elastic bands of a clean wall in our DFT code, with starts or steps proposed by the learned potential PET-MAD (110 atoms): 845 s on 16 vCPUs (AMD EPYC).", "r²SCAN elastic band in our DFT code, repeated with more images, with starts or steps proposed by the learned potential PET-MAD (110 atoms): 813 s on 16 vCPUs (Intel Xeon).", "r²SCAN single points in our DFT code, with a search for lower electronic states (110 atoms): 1,856 s on 16 vCPUs (Intel Xeon).", "PBEsol relaxation of the unit cell in our DFT code, with starts or steps proposed by the learned potential PET-MAD, and its Berry phases, 2 runs (10 atoms): 60 to 83 s each on 8 vCPUs (AMD EPYC).", "PBEsol relaxations and elastic bands of a clean wall in our DFT code, with starts or steps proposed by the learned potential PET-MAD (110 atoms): 1,389 s on 16 vCPUs (Intel Xeon).", "PBEsol elastic band in our DFT code, repeated with more images, with starts or steps proposed by the learned potential PET-MAD (110 atoms): 733 s on 16 vCPUs (AMD EPYC).", "PBEsol single points in our DFT code, with a search for lower electronic states (110 atoms): 1,277 s on 16 vCPUs (Intel Xeon)."]}